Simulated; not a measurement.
{"formula": "NiO2", "space_group": "R-3m", "property": "electric field gradients and quadrupole couplings", "method": {"name": "r²SCAN+U+rVV10 (U = 2.4 eV on Ni)", "program": "our DFT code", "known_error": "In our tests on 74 crystals, none a known magnet or with a U, 83 quadrupole couplings lay typically 10% from the measured ones, but small ones can be far off, and in four salts with nearly degenerate d orbitals Fe's Mössbauer splittings were mostly 1.6 to 3 times too large."}, "notes": ["The gradients are for atoms at rest. Vzz is the tensor's principal value of largest size. A coupling is the size of eQVzz/h, for the isotope's tabulated quadrupole moment Q (Stone, IAEA, INDC(NDS)-0833, 2021).", "The gradient at Ni is less sure than the known error says. In our repeats of gradients over 0.3 × 10²¹ V/m² that passed our other checks, our DFT code's and VASP's sizes differed by over a quarter at 17 of 48 sites of Ni and 12 of 44 of Ir, against 4% of all others.", "The remaining notes are on the crystal's structure and ground state.", "In a compound of low-spin Fe, Co or Ni without moments, the gap in r²SCAN+U+rVV10 can be too wide as well as too narrow."], "values": {"sites": {"Ni": {"Vzz_1e21_V_per_m2": -2.06, "asymmetry": 0.0, "isotope": "61Ni", "quadrupole_coupling_size_MHz": 8.06, "highest_NQR_line_MHz": 4.03}, "O": {"Vzz_1e21_V_per_m2": -4.03, "asymmetry": 0.0, "Vzz_axis": "along c", "isotope": "17O", "quadrupole_coupling_size_MHz": 2.5, "highest_NQR_line_MHz": 0.749}}}, "structure": {"cell": {"a": 2.769, "c": 13.164}, "sites": [["Ni", "3a", 0, 0, 0], ["O", "6c", 0, 0, 0.2616]], "relaxed_in": "r²SCAN+U+rVV10 (U = 2.4 eV on Ni)", "starting_structure": "a calculated one from the Alexandria database"}, "ground_state": {"method": "r²SCAN+U+rVV10", "program": "our DFT code", "energy_above_hull_meV_per_atom": 156, "magnetic_order": "none"}, "notes_on_the_results": {"notes": ["By Löwdin's projections, O's p orbital along the axis of Vzz holds 1.66 electrons, and the two across it 1.57 each on average. These counts move charge from anions to cations, so they compare only between sites with like neighbours, and to about 0.03 electron. In our tests an imbalance of under 0.2 electron followed the gradient poorly."]}, "run_times": {"this_property": ["Our DFT code, r²SCAN+U+rVV10 single point with electric field gradients (3 atoms, 1,323 k-points): 6 s on 4 vCPUs (AMD EPYC).", "Our DFT code, r²SCAN+U+rVV10 single point (3 atoms, 1,323 k-points): 6 s on 4 vCPUs (AMD EPYC).", "Together these used 48 vCPU-seconds."]}}